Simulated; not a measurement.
{"material": "amorphous Si₄₇Se₅₃", "family": "selector and phase-change alloys", "design": {"base": "Se", "second": "Si", "second_percent": 47, "third": null, "third_percent": 0, "fourth": null, "fourth_percent": 0}, "nominal_atomic_percent": {"Se": 53.0, "Si": 47.0}, "method": "A learned potential (a NEP) cooled 6 melts of about 100 atoms (starting temperature 1200 K) at 0.7 K/ps, under 0.3 GPa, and another, PET-MAD, annealed them. r²SCAN+rVV10 then relaxed each glass's atoms and volume at 0 K. The melts were cooled under a load, which was chosen to bring six trial glasses near their measured densities. So fast a quench leaves more disorder than a real glass has, and the composition may really crystallise or unmix. The cells were relaxed in r²SCAN+rVV10 at one k-point, without spin, first by VASP and then more tightly by our DFT code, which moved a cell's atoms by up to 0.13 Å. The density, the neighbours, the spectrum and HSE06's levels are our DFT code's, of the cells as it left them. The moduli, the formation energy and any dielectric constant are VASP's, of the cells as VASP had left them. A cell counts as relaxed if no force is over 0.15 eV/Å. A learned potential proposes how the ions follow a strain or a field, and directions in which it slides are pinned. That can leave one cell's modulus a fifth too high. The moduli are Voigt's averages, an upper bound. Neighbours are counted within 0.4 Å of the sum of their covalent radii but not across four-membered rings, and their means are over the atoms. The mean bond length averages each kind of bond's median. The formation energy is from the elements' crystals and molecules, whose runs had their own cutoff and k-meshes, with no correction. The electrons' responses are plain r²SCAN's. The spectrum is our DFT code's, of independent electrons on a 2×2×2 mesh, with the empty bands raised by HSE06's shift. Tauc's line is fitted where α is 100,000 to 400,000 per cm. The index is at 1550 nm, from that spectrum alone. The index leaves out the defects' absorption, below the Tauc gap or under 0.25 eV in r²SCAN. From that cut up to the foot of the range of Tauc's fit, or to 0.2 eV above the cut if that is higher, ε₂ is capped by a curve of Tauc's form, (1 − cut/E)², which is scaled to meet the spectrum there, so that ε₂ falls to zero with no step. That shape is a choice. The index's standard error holds the cut and the cap still. A nearly gapless cell's index can be a fifth from the others'. In plain r²SCAN the mean gap of the cells is 0.98 eV at Γ, but 0.92 eV on the spectrum's mesh, so a gap at Γ can overstate a cell's band gap.", "check_against_measurements": {"summary": "Against measurements on chalcogenide films and glasses, this method's mean error, and its root-mean-square error in a change, were: density 3% low and 4% (32 cases, and 1 with no value); Young's modulus 14% low and 20% (32 cases); index 7% high and 11% (18 cases); dielectric constant κ 4% high and 24% (8 cases, and 2 with no value); Tauc gap 22% low and 29% (27 cases). Over amorphous materials of all sorts, they were 1% high and 2% for 50 bond lengths, and 1% high and 13% for 53 coordination numbers. Between like materials the Tauc gap did no better than predicting no change. There were too few cases to judge dielectric constant κ. No formation energy or thermal conductivity was compared. The check didn't have the cap on the spectrum, or our DFT code's relaxation, spectra and levels, so the errors with those are untested.", "properties": {"density": {"bar": "met", "least_change_taken_as_resolved": "10%"}, "Young's modulus": {"bar": "missed, with an error in a change of 20%, against a bar of 13% and 44% for predicting no change", "least_change_taken_as_resolved": "22%"}, "refractive index": {"bar": "missed, with an error in a change of 11%, against a bar of 3.5% and 22% for predicting no change", "least_change_taken_as_resolved": "13%"}, "mean bond length": {"bar": "missed, with an error in a change of 2.7% among films, against a bar of 2% and 22% for predicting no change", "least_change_taken_as_resolved": "4%"}, "mean coordination number": {"bar": "missed, with an error in a change of 13% (15% among films), against a bar of 10% and 69% for predicting no change", "least_change_taken_as_resolved": "17%"}}, "failed": {"Tauc gap, between like materials": "an error in a change of 29%, against a bar of 9% and 24% for predicting no change"}}, "density_g_per_cm3": {"mean": 3.247, "standard_error": 0.055, "cells": 6}, "youngs_modulus_gpa": null, "refractive_index": {"mean": 2.441, "standard_error": 0.027, "cells": 6}, "static_dielectric_constant": {"mean": 7.461, "standard_error": 0.458, "cells": 3}, "tauc_gap_ev": {"mean": 1.969, "standard_error": 0.044, "cells": 6}, "mean_coordination": {"mean": 2.95, "standard_error": 0.004, "cells": 6}, "mean_bond_length_angstrom": {"mean": 2.317, "standard_error": 0.002, "cells": 6}, "formation_energy_ev_per_atom": {"mean": -0.26, "standard_error": 0.005, "cells": 6}, "reuss_lower_bound_on_youngs_modulus_gpa": null, "neighbours": {"Se": {"Si": {"number": 2.025, "median_distance_angstrom": 2.299}}, "Si": {"Se": {"number": 2.284, "median_distance_angstrom": 2.299}, "Si": {"number": 1.709, "median_distance_angstrom": 2.364}}}, "spectrum": {"note": "Near and below the gap it includes the defect states that so fast a quench leaves. There one cell's transition can dominate, and so coarse a mesh can exaggerate it.", "photon_energy_ev": [1.0, 1.5, 2.0, 2.5, 3.0, 3.5, 4.0, 4.5, 5.0], "epsilon_2": [0.513, 0.335, 0.514, 1.181, 2.536, 4.082, 5.59, 7.06, 8.182]}, "each_cells_hse06_gap_between_levels_at_gamma_ev": [1.485, 0.412, 1.142, 1.538, 1.694, 1.87], "hse06_shift_of_the_spectrum_ev": 0.476, "each_cells_refractive_index": [2.44, 2.522, 2.453, 2.316, 2.463, 2.45], "notes_on_the_results": {"why_null": "Values of youngs_modulus_gpa and reuss_lower_bound_on_youngs_modulus_gpa that aren't known to be sound are left out.", "remarks": ["Cell 2 gave no response to a field. As VASP had left it, its gap in r²SCAN is under 0.25 eV, which is too narrow for a finite field.", "HSE06's highest filled and lowest empty levels at Γ may be a defect's.", "HSE06's shift is how much further apart it puts the six levels on each side of the gap, on average, than r²SCAN does.", "Tauc's line is fitted to the cells' mean r²SCAN spectrum of independent electrons, raised by HSE06's shift, where α is 100,000 to 400,000 cm⁻¹.", "The cells that have a spectrum have a mean density of 3.247 g/cm³.", "The index depends on the place and the shape of its cut. With a linear ramp from 0.2 eV below the cut to 0.2 eV above it, in place of the cap, it would be 2.456."]}, "run_times": ["melt and quench on a learned NEP in LAMMPS, and an anneal on PET-MAD-S 1.6, 6 runs (100 atoms): 1,243 to 1,873 s each on 4 vCPUs (AMD EPYC).", "r²SCAN+rVV10 relaxation in our DFT code, 6 runs (100 atoms): 37 to 99 s each on 8 vCPUs (AMD EPYC).", "r²SCAN optical spectrum and HSE06 levels in our DFT code, 6 runs (100 atoms): 94 to 138 s each on 16 vCPUs (AMD EPYC)."]}